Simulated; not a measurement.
{"formula": "C18H20MnN4O8", "space_group": "P-1", "property": "refractive index and optical absorption", "method": {"name": "r²SCAN+rVV10 by independent particles, moved to HSE06's gap, without excitons, local fields, phonons or spin–orbit coupling", "program": "dft", "known_error": "We have no test on magnets, and in our tests on 54 other crystals with direct gaps over 1.2 eV, it missed the refractive index measured below the gap by 3% on average."}, "notes": ["The onsets share the error of HSE06's gap. In our tests on eight chalcogenides of divalent manganese, HSE06 missed the measured gap by 0.3 eV on average, and was about 1 eV too narrow in the one oxide.", "Coordinates of k are in the reciprocal axes of the conventional cell.", "The remaining notes are on the crystal's structure and ground state.", "Without a U, the gap in r²SCAN+rVV10 of a compound with moments on an open d shell can be several times too narrow.", "r²SCAN+rVV10 can choose the wrong magnetic order, or give one to a crystal that really has none."], "caution": "Some of these results are doubtful; see the notes after them.", "values": {"refractive_index_at_long_wavelengths": 1.76, "electronic_permittivity": 3.1, "refractive_index_at_589_nm": 2.33, "refractive_index_at_589_nm_by_polarisation": {"at 50° from b": 1.61, "at 41° from b": 1.79, "at 38° from c": 3.25}, "birefringence_at_long_wavelengths": 0.415, "birefringence_at_589_nm": 1.642, "abbe_number": null, "onset_of_direct_absorption_at_1_per_μm_eV": 2.11, "onset_above_band_gap_eV": 0.04, "onset_of_direct_absorption_at_10_per_μm_eV": 2.13, "direct_absorption_at_589_nm_per_μm": 0, "efficiency_of_an_ideal_solar_cell_0.5_μm_thick_by_direct_absorption_percent": 15.6}, "structure": {"cell": {"a": 5.222, "b": 9.667, "c": 10.227, "alpha": 68.86, "beta": 75.5, "gamma": 80.28}, "sites": [["N", "2i", 0.2558, 0.7899, 0.0501], ["N", "2i", 0.2693, 0.688, 0.6907], ["H", "2i", 0.0507, 0.2663, 0.1595], ["H", "2i", 0.0948, 0.4008, 0.2322], ["H", "2i", 0.1928, 0.4109, 0.913], ["H", "2i", 0.1662, 0.5816, 0.5708], ["H", "2i", 0.2492, 0.0282, 0.1772], ["H", "2i", 0.2422, 0.0899, 0.4009], ["H", "2i", 0.2808, 0.5464, 0.9695], ["H", "2i", 0.439, 0.1237, 0.0326], ["H", "2i", 0.3859, 0.797, 0.8039], ["H", "2i", 0.5141, 0.6932, 0.3554], ["Mn", "1a", 0, 0, 0], ["C", "2i", 0.0423, 0.637, 0.8096], ["C", "2i", 0.1208, 0.5134, 0.9382], ["C", "2i", 0.1489, 0.1052, 0.67], ["C", "2i", 0.232, 0.6924, 0.1635], ["C", "2i", 0.3046, 0.6535, 0.5706], ["C", "2i", 0.3381, 0.19, 0.5385], ["C", "2i", 0.3682, 0.1631, 0.41], ["C", "2i", 0.4308, 0.7761, 0.7028], ["C", "2i", 0.499, 0.7146, 0.4538], ["O", "2i", 0.0541, 0.9326, 0.3469], ["O", "2i", 0.2242, 0.0757, 0.7864], ["O", "2i", 0.2073, 0.5936, 0.2771], ["O", "2i", 0.2569, 0.0953, 0.078]], "relaxed_in": "r²SCAN+rVV10", "starting_structure": "a measured one from the Crystallography Open Database"}, "ground_state": {"method": "r²SCAN+rVV10", "program": "dft", "energy_above_hull_meV_per_atom": 185, "magnetic_order": "ferromagnetic", "kind_of_order_is_decided_in_this_method": false}, "notes_on_the_results": {"notes": ["Every transition is moved up by 1.37 eV, which makes the least direct gap 2.11 eV, as in HSE06. The band gap in HSE06 is 2.07 eV, and without a phonon or the flip of a spin nothing is absorbed between the two.", "The transition across r²SCAN+rVV10's least direct gap, at a point near k = (0.33, 0.5, 0.17), is weak: its Kane energy 2|p|²/m is 0.09 eV, as a mean over polarisations. No transition at that point up to 3.0 eV higher has a mean Kane energy of 1 eV. But absorption is strong just above that gap, so the transition across the least direct gap doesn't describe the edge.", "Some polarisation reaches 1 per μm at 2.11 eV, but from 2.82 to 3.08 eV none does, and only at 4.52 eV do they all. The first polarisation lies at 38° from c and the last at 44° from b, 70° apart. In between, the strongest absorption falls back to 0.00 per μm, at 2.96 eV.", "Up to 9 eV, the mean ε₂, smoothed, has peaks of 1.5 at 2.2 eV, 2.6 at 6.4 eV and 1.6 at 8.0 eV.", "The mean index doesn't rise from 656 nm to 486, where it is 1.90 and 1.59, so it has no Abbe number.", "Sunlight (AM1.5G) offers 13.1 mA/cm² above the band gap of 2.07 eV, of which a film 500 nm thick on a mirror, with no reflection at its front, absorbs 9.6. With only the radiative loss of a perfect absorber with that gap, a film's efficiency would be 15.6%. That is as uncertain as the absorption near the edge.", "The shift exceeds the gap that it corrects, so the strength of the absorption near the edge is uncertain. Where that absorption is strong, the index is uncertain too, even at long wavelengths. In a magnet one shift for all transitions is crude, and those within an ion's own shell, which colour many such crystals, are missing. Local fields would lower the index and the absorption most for light polarised perpendicular to its chains.", "A weaker band lies below the main absorption, and the onset at 1 per μm may be either's.", "The remaining notes are on the crystal's structure and ground state.", "Its volume ends 7% smaller than in the measured structure from which it began. The calculation leaves out thermal and zero-point expansion.", "The magnetic order is undecided, since the lowest states are too close to rank with confidence."]}, "run_times": {"this_property": ["HSE06 single point with band energies (51 atoms, 16 k-points, bands at 5 k-points, spin-polarised): 95 s on 16 vCPUs (AMD EPYC).", "r²SCAN+rVV10 single point with independent-particle optics, 2 runs (51 atoms, 96 k-points, spin-polarised): 2.2 min (1 k-point for the optics, 66 empty bands) and 33 min (122 empty bands) on 16 vCPUs (AMD EPYC).", "Together these used 9.9 vCPU-hours."]}}